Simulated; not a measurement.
{"formula": "Cs2V5O13", "space_group": "I4mm", "property": "electronic permittivity and Born charges", "method": {"name": "HSE06 perturbation theory, with the ions held, on the structure from r²SCAN+U (U = 1 eV on V), in its magnetic order and averaged over that order's domains", "program": "dft", "known_error": "In our tests of HSE06 on 15 magnetic insulators, beside four in which it gave no value or didn't finish, the electronic permittivity was typically 6% from the measured one, and no crystal's mean error was much over 10%, except in two compounds of Eu, whose values were 20 and 51% too high."}, "notes": ["The indices and the reflectance, at normal incidence, hold well below the gap and above the vibrations, and the polarisability is by Clausius and Mossotti's relation. A single permittivity is a mean over directions, and the single index and the reflectance follow from the mean electronic permittivity. The principal indices are listed lowest first, and the birefringence is their spread.", "Tensors have x along a and y in the plane of a and b, and a Born tensor is that of the atom at its site's listed position, with a row for each direction of the field. An element's sites are numbered in the structure's order.", "The structure's stability wasn't tested in HSE06.", "The remaining notes are on the crystal's structure and ground state.", "r²SCAN+U can choose the wrong magnetic order, or give one to a crystal that really has none.", "A U can give moments to a compound with one d electron that really has none, as it does the metal SrVO₃, and VO₂, whose ions really pair."], "caution": "Some of these results are doubtful; see the notes after them.", "structure": {"cell": {"a": 7.812, "c": 11.732}, "sites": [["Cs", "4b", 0, 0.5, 0], ["V", "2a", 0, 0, 0.1046], ["V", "8c", 0.2228, 0.2228, 0.7512], ["O", "2a", 0, 0, 0.9687], ["O", "8c", 0.17, 0.17, 0.1477], ["O", "8c", 0.2147, 0.2147, 0.3745], ["O", "8d", 0.2666, 0, 0.7333]], "relaxed_in": "r²SCAN+U (U = 1 eV on V)", "starting_structure": "a calculated one from the Materials Project"}, "values": {"electronic_permittivity": 3.28, "refractive_index": 1.81, "principal_refractive_indices": [1.714, 1.859, 1.859], "birefringence": 0.145, "reflectance_below_the_gap": 0.083, "electronic_polarisability_Å3_per_formula_unit": 36.9, "electronic_permittivity_tensor": [[3.46, 0, 0], [0, 3.46, 0], [0, 0, 2.94]], "born_charges_e": [{"site": "Cs", "mean": 1.35, "tensor": [[1.17, 0, 0], [0, 1.33, 0], [0, 0, 1.55]]}, {"site": "V1", "mean": 3.84, "tensor": [[4.15, 0, 0], [0, 4.15, 0], [0, 0, 3.2]]}, {"site": "V2", "mean": 4.19, "tensor": [[4.66, -0.01, -0.34], [-0.01, 4.66, -0.34], [-0.22, -0.22, 3.25]]}, {"site": "O1", "mean": -1.55, "tensor": [[-0.81, 0, 0], [0, -0.81, 0], [0, 0, -3.01]]}, {"site": "O2", "mean": -1.89, "tensor": [[-2.1, -1.14, -1.35], [-1.14, -2.1, -1.35], [-0.75, -0.75, -1.47]]}, {"site": "O3", "mean": -1.17, "tensor": [[-0.78, 0.07, 0.46], [0.07, -0.78, 0.46], [0.31, 0.31, -1.96]]}, {"site": "O4", "mean": -2.38, "tensor": [[-0.82, 0, 0.06], [0, -5.68, 0], [0.15, 0, -0.65]]}]}, "ground_state": {"method": "r²SCAN+U", "program": "dft", "energy_above_hull_meV_per_atom": 0, "magnetic_order": "antiferromagnetic"}, "notes_on_the_results": {"notes": ["Where the gap without exact exchange is narrow or closed, as it is here, HSE06's electronic permittivity can be far off."]}, "run_times": {"this_property": ["HSE06 single point (40 atoms, 16 k-points, spin-polarised): 18 min on 16 vCPUs (AMD EPYC).", "HSE06 DFPT permittivity and Born charges with their ground state (40 atoms, 16 k-points, further k-points of its own for the field's response, spin-polarised): 12 min on 32 vCPUs (AMD EPYC).", "Together these used 11 vCPU-hours."]}}